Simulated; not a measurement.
{"formula": "Cr4Mn5Al", "space_group": "P4/mmm", "property": "optical response and colour of a metal", "method": {"name": "r²SCAN", "program": "dft", "known_error": "In our tests on 21 metals, its reflectance near 633 nm missed the measured one by 4 percentage points in the median, but by 19 to 28 in copper, TiN and AuAl₂, and in an earlier test by 38 in VN."}, "notes": ["The spectrum is that of independent particles, without local fields or spin–orbit coupling. The free electrons' damping isn't calculated, but taken as 0.1 eV. The transitions between bands are smeared by 0.1 eV, and their lifetimes, which would smooth peaks and dips, are left out.", "A reflectance is a flat surface's at normal incidence, and the colour is that of its mirror reflection in daylight. They and ε are means over polarisations. The film is free-standing and has that mean ε, and the sunlight is AM1.5G. The sphere is far smaller than the wavelength, and a value for a range is a mean over photon energy. The dip is the lowest clear local minimum from 390 to 750 nm, and its place is only rough.", "These are the figures of the magnetic order that is given, and can change much with that order. The plasma energy and colour can be far off if the moments are false.", "The lowest plasmon is taken as the first energy at which ε₁ rises through zero with an ε₂ under 2, or under 5 if that zero is sharp. The strongest peak of energy loss can lie far higher. Over 8 eV ε₁ often grazes zero, so the plasmon can be many eV wide, and another zero could have counted. Its energy hasn't been tested against measurement.", "The remaining notes are on the crystal's structure and ground state.", "r²SCAN puts the magnetic metals Cr, Fe and Co too low in energy beside many of their compounds, so one that has been made can seem unstable, most of all where that element is among its competing phases.", "r²SCAN can give a metal moments that are too large, or that the real one lacks, and can choose the wrong order.", "r²SCAN's large moments on Cr or Mn made several metals' volumes over 5% too large in our tests."], "values": {"unscreened_plasma_energy_of_free_electrons_eV": 4.0, "least_unscreened_plasma_energy_over_polarisations_eV": 2.64, "polarisation_of_plasmon_and_onset": "across c", "lowest_plasmon_eV": 16.11, "interband_onset_eV": null, "reflectance_percent": {"450 nm": 43, "550 nm": 42, "633 nm": 42, "650 nm": 42}, "permittivity_at_633_nm": {"ε1": 4.9, "ε2": 13}, "dip_in_reflectance": {"wavelength_nm": 600, "reflectance_percent": 41}, "interband_ε2": {"0.5 eV": 57, "0.75 eV": 22, "1 eV": 16, "1.25 eV": 15, "1.5 eV": 16, "2 eV": 13, "3 eV": 16, "5 eV": 10}, "colour_CIELAB": {"L*": 71, "a*": 1, "b*": -2, "C*": 2}, "sunlight_absorbed_by_an_opaque_piece_percent": 50, "daylight_through_a_10_nm_film_percent": 32, "width_of_hyperbolic_range_eV": 0.0, "absorption_of_a_small_sphere_in_water_um2_per_um3": {"400 to 700 nm": 12, "700 to 1350 nm": 8.0}, "mean_interband_ε2_from_800_to_2500_nm": 22}, "structure": {"cell": {"a": 3.06, "c": 15.161}, "sites": [["Cr", "2g", 0, 0, 0.1003], ["Cr", "2g", 0, 0, 0.3013], ["Mn", "1c", 0.5, 0.5, 0], ["Mn", "2h", 0.5, 0.5, 0.2015], ["Mn", "2h", 0.5, 0.5, 0.3965], ["Al", "1b", 0, 0, 0.5]], "relaxed_in": "r²SCAN", "starting_structure": "a calculated one from the Alexandria database"}, "ground_state": {"method": "r²SCAN", "program": "dft", "energy_above_hull_meV_per_atom": 34, "magnetic_order": "ferrimagnetic"}, "notes_on_the_results": {"notes": ["The free electrons' plasma energy is 4.00 eV (4.5 across c and 2.6 along c). The plasmon is given for light polarised across c, where the crystal conducts best. That polarisation's ε₁ first rises through zero at 1.24 eV, but with an ε₂ of 13 that is too damped to count as a plasmon. The lowest zero that is sharp, or has little loss, is the plasmon at 16.11 eV.", "Up to 8 eV, the mean ε₂ of the transitions between bands has a local peak of 17 at 3.2 eV. For light polarised across c, the ε₂ of the transitions between bands is already over 1 at 0.3 eV, the lowest energy that is looked at, so no onset is given. A clear window, in which it stays under 1 just above the plasmon, is looked for only where the plasmon lies under 5 eV.", "The absorption of a small sphere of it in water has no strong, clear peak between 0.5 and 5 eV, but rises to 51 μm² per μm³ by 5 eV. The sphere's plasmon needs ε₁ near −3.5 and a small ε₂.", "From 0.34 eV to 0.43 eV, ε₁ is negative for one polarisation and positive for another, and that is the widest of several such stretches. But to count as hyperbolic it has to be larger in size than ε₂ in both, and no such range is 0.05 eV wide. Within that stretch it comes nearest at 0.39 eV, where ε is −123 + 81i across c and 5.7 + 113i along c."]}, "run_times": {"this_property": ["r²SCAN single point with independent-particle optics (10 atoms, 676 k-points, 90 empty bands, spin-polarised): 22 min on 16 vCPUs (AMD EPYC)."]}}